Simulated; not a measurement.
{"formula": "BaLaAuSeS2", "space_group": "Cmcm", "property": "point defect", "of": {"defect": "Y on Ba's site"}, "method": {"name": "DD-RSH-CAM supercell at one k-point, with the atoms held where r²SCAN+rVV10 left them after a search in PBEsol, and corrected for its size", "program": "VASP 6.6.1, with our DFT code for the band gap and the permittivities, and pydefect 0.10.1 for the correction", "known_error": "Seventeen donors' levels were 0.19 eV from measured ones on average, but the six deeper than 0.1 eV were 0.4 off and the worst 1.7."}, "notes": ["Charges from +1 to −1 were calculated, in a supercell of 60 atoms whose images lie 10.9 Å apart. There, at one mean-value k-point, away from Γ, VASP relaxed twelve defect structures with PBEsol, and then, with r²SCAN+rVV10, the best at each charge that the defect held. A relaxation stops, often at its first step in the second functional, once it is predicted to gain under 4 meV more in the first or 8 meV in the second, and that gain is counted. One that runs out of steps may have up to 50 meV left. The size correction (after Kumagai and Oba) uses a static permittivity of 12.2 to 19.1 by axis.", "This Y has its usual valence at a charge of +1, so at −1 the last electrons may be trapped on the host's atoms beside it. Only the nearest neighbours are listed, so longer bonds may be left out.", "The remaining notes are on the crystal's structure and ground state.", "The gap in r²SCAN+rVV10 is typically 20 to 30% too narrow, by our tests."], "caution": "Some of these results are doubtful; see the notes after them.", "structure": {"cell": {"a": 4.231, "b": 13.939, "c": 10.941}, "sites": [["Ba", "4c", 0, 0.2414, 0.25], ["La", "4a", 0, 0, 0], ["Au", "4c", 0, 0.5334, 0.25], ["Se", "4c", 0, 0.9139, 0.25], ["S", "8f", 0, 0.3636, 0.5637]], "relaxed_in": "r²SCAN+rVV10", "starting_structure": "a calculated one from the Open Quantum Materials Database"}, "values": {"host_band_gap_eV": 2.71, "stable_charges": null, "transition_levels": [{"charges": "+1/-1", "above_valence_band_eV": null, "below_conduction_band_eV": null}]}, "ground_state": {"method": "r²SCAN+rVV10", "program": "our DFT code", "energy_above_hull_meV_per_atom": 44, "magnetic_order": "none"}, "notes_on_the_results": {"notes": ["VASP then ran DD-RSH-CAM on two of the defect's structures and on the perfect cell, with the atoms held. Those are the states that were stable in r²SCAN or might become so, and the hybrid hasn't tested any other charge. The valence-band top is the perfect cell's highest level, moved by r²SCAN's step from its k-point to the true top, and the gap of 2.7 eV is DD-RSH-CAM's by our DFT code. These values leave out spin–orbit coupling, which narrows the ground state's gap by 0.02 eV. DD-RSH-CAM's share of exact exchange falls from 100% at short range to 16% at long range, which is the inverse of the crystal's electronic permittivity, and is half way between at 0.4 Å. Where a band edge is made of d levels whose shell isn't full, DD-RSH-CAM's gap can be far too wide: by 1 to 3 eV in the monoxides from MnO to NiO (Liu et al., 2020, J. Phys.: Condens. Matter 32, 015502). In our tests it is 0.7 eV too wide in TiO₂, whose shell is empty, and in LiCoO₂, whose cobalt has no moment, it is 6.5 eV where HSE06 gives 4.2.", "As the Fermi level rises through the gap, the defect's charge seems to go from +1 to −1. (+1/−1) isn't settled: at a charge of 0, the search for a trapped electron found only one that has at most a quarter of its orbital on any one atom, and whose depth this method can't give. Such a carrier can still be a small polaron that one atom shares with its neighbours. By r²SCAN or r²SCAN+rVV10, with the self-interaction taken out, most that we examined had over two thirds of their orbital on seven atoms. Whatever that state's energy, the charges +1 and −1 cross 2.13 eV above the valence-band top and 0.58 eV below the conduction-band bottom, so the donor level is at least that deep. The charge of −1 may not be stable at all, since the state at a charge of 0 may lie lower.", "Counting from the valence-band top, the study from r²SCAN+rVV10's energies, in HSE06's gap of 2.4 eV, has (+1/−1) unsettled at 1.76 eV.", "At a charge of +1, it has 3 S at 2.67 to 2.81 Å, 2 Se at 2.90 Å and 2 Au at 3.19 Å, where Ba had 2 Se at 3.20 Å, 6 S at 3.28 to 3.83 Å and 2 Au at 3.59 Å (of which 3 S are now 4.45 to 4.84 Å away), and lies 1.2 Å off the site, and 2 Au atoms have moved 0.9 Å towards the defect's site. At a charge of −1, it has 3 S at 2.68 to 2.86 Å, 2 Au at 2.92 Å and 2 Se at 2.93 Å, where Ba had 2 Se at 3.20 Å, 6 S at 3.28 to 3.83 Å and 2 Au at 3.59 Å (of which 3 S are now 4.69 to 4.86 Å away), and lies 1.3 Å off the site, and 2 Au atoms have moved 1.3 to 1.4 Å towards the defect's site.", "Much of the conduction-band bottom lies on La, whose 4f levels r²SCAN+rVV10 misplaces, so the defect's levels are less sure than usual."]}, "run_times": {"this_property": ["Our DFT code, r²SCAN DFPT permittivity and Born charges with their ground state (12 atoms, 81 k-points, further k-points of its own for the field's response): 28 s on 16 vCPUs (AMD EPYC).", "Our DFT code, RPA@r²SCAN dielectric matrix at one q-point with its ground state (12 atoms, 3 k-points, 1,346 empty bands, 150 eV screening cutoff): 29 s on 16 vCPUs (AMD EPYC).", "Our DFT code, DD-RSH-CAM single point (12 atoms, 48 k-points): 2.3 min on 16 vCPUs (AMD EPYC).", "Our DFT code, DD-RSH-CAM's screened stand-in single point with band energies (12 atoms, 48 k-points, bands at 2 k-points): 2.6 min on 16 vCPUs (AMD EPYC).", "Our DFT code, r²SCAN single point, 2 runs (12 atoms): 14 s (48 k-points) and 22 s (144 k-points) on 4 vCPUs (AMD EPYC).", "Our DFT code, r²SCAN single point with band energies (12 atoms, 48 k-points, bands at 52 k-points): 9 s on 16 vCPUs (AMD EPYC).", "Our DFT code, r²SCAN single point with band energies, 2 runs (12 atoms, 48 k-points, bands at 8 k-points): 10 to 19 s each on 4 vCPUs (AMD EPYC).", "Our DFT code, HSE06 single point with band energies (12 atoms, 48 k-points, bands at 2 k-points): 3.4 min on 16 vCPUs (AMD EPYC).", "Our DFT code, r²SCAN single point with band energies (12 atoms, 81 k-points, bands at 4 k-points): 12 s on 4 vCPUs (AMD EPYC).", "Our DFT code, r²SCAN DFPT Γ-point phonons, permittivity and Born charges with their ground state (12 atoms, 81 k-points, further k-points of its own for the field's response): 57 s on 16 vCPUs (AMD EPYC).", "pydefect, finite-size charge corrections, 20 runs: 2 to 4 s each on 4 vCPUs, summing to 60 s.", "Its runs, timed or not, include those on the perfect crystal, and the semilocal search for the defect's structures."]}}